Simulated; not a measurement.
{"formula": "MgZn2WO6", "space_group": "R3", "property": "lattice thermal conductivity", "of": {"temperature_K": 300}, "method": {"name": "the phonons' Boltzmann equation with three-phonon, four-phonon and isotope scattering, and wave-like tunnelling between branches, on forces from r²SCAN", "program": "The DFT code, phono3py 4.13 and FourPhonon 1.3, with our own scripts for the force constants", "known_error": "In our test of r²SCAN near 300 K on 7 crystals with such strongly damped phonons, it was typically a factor of 1.4 from the measured value, and mostly too low."}, "notes": ["Mg and Zn are ordered here on sites with like surroundings, over which a real sample may mix them at random. The conductivity is the ordered model's. Scattering by disorder is left out, so the disordered alloy's may be several times lower, above all where it mixes unlike masses.", "The conductivity is a mean over directions, for the perfect lattice as it is at 0 K, whether or not that survives to this temperature.", "The force constants were fitted to the forces in 142 randomly displaced supercells, with Born charges found by perturbation theory with r²SCAN.", "The strongest bonds set the cubic forces' share, which says little of a loosely held atom.", "The carriers' medians are weighted by the heat that each mode carries, and that of the free path needn't be the product of the other two. These medians follow whichever modes still carry the heat, so more scattering can raise them.", "Branches are counted from the lowest at each wavevector.", "The phonons' mesh has 1,089 wavevectors, and a listed mode's share of the heat is that of all its equivalent wavevectors together. The modes nearest Γ also stand for the longer waves that the mesh misses, so their shares, and those of the lowest frequencies, depend on the mesh. The four-phonon rates are sampled at random, so the lifetime and share of a mode that is scattered mostly that way can be far off.", "Tunnelling between branches is in the conductivity, and is left out of the shares of the heat and of the medians.", "An element's sites are numbered in the order in which the structure lists them.", "Wavevectors q are in the reciprocal axes of the conventional cell.", "The values leave out spin–orbit coupling.", "The remaining notes are on the crystal's structure and ground state.", "In a wide-gap oxide of Ti, V, Nb, Ta, Mo or W, the gap in r²SCAN is typically 0 to 15% below the measured edge of absorption, by our tests."], "caution": "Some of these results are doubtful; see the notes after them.", "values": {"conductivity_W_per_m_K": 2.7, "conductivity_by_axis_W_per_m_K": {"a": 2.7, "b": 2.7, "c": 2.6}, "isotopically_pure_conductivity_W_per_m_K": 2.7, "conductivity_in_100_nm_grains_W_per_m_K": 2.0, "frequency_below_which_heat_is_carried_in_100_nm_grains_cm-1": {"50%": 75, "90%": 293}, "percent_of_heat_by_the_lowest_three_branches_in_100_nm_grains": 60, "lattice_thermal_diffusivity_mm2_per_s": 0.9, "isochoric_heat_capacity_MJ_per_m3_K": 2.98, "heat_carriers": {"median_free_path_nm": 22, "median_speed_km_per_s": 3.1, "median_lifetime_ps": 8.6, "percent_of_heat_capacity_that_carries_half_the_heat": 0.36}, "frequency_below_which_heat_is_carried_cm-1": {"50%": 48, "90%": 234}, "percent_of_heat_by_frequency_cm-1": {"0 to 50": 52, "50 to 100": 24, "100 to 150": 8, "150 to 200": 6, "200 to 250": 1, "250 to 300": 3, "300 to 350": 3, "over 350": 4}, "percent_of_heat_by_branch": {"1": 20, "2": 31, "3": 20, "4": 9, "5": 2, "6": 2, "7 to 30": 16}, "modes_that_carry_the_most_heat": [{"branch": 3, "at": "q = (1/11, 0, 0)", "equivalent_wavevectors": 6, "frequency_cm-1": 42, "speed_km_per_s": 5.8, "lifetime_ps": 14, "percent_of_heat": 7.4}, {"branch": 1, "at": "q = (1/11, 0, 0)", "equivalent_wavevectors": 6, "frequency_cm-1": 22, "speed_km_per_s": 3.2, "lifetime_ps": 46, "percent_of_heat": 7.2}, {"branch": 2, "at": "q = (1/11, 0, 1/3)", "equivalent_wavevectors": 6, "frequency_cm-1": 37, "speed_km_per_s": 3.2, "lifetime_ps": 38, "percent_of_heat": 6.3}, {"branch": 2, "at": "q = (1/11, 0, 0)", "equivalent_wavevectors": 6, "frequency_cm-1": 23, "speed_km_per_s": 3.4, "lifetime_ps": 32, "percent_of_heat": 5.8}, {"branch": 2, "at": "q = (0, 1/11, 1/3)", "equivalent_wavevectors": 6, "frequency_cm-1": 37, "speed_km_per_s": 3.2, "lifetime_ps": 28, "percent_of_heat": 4.6}, {"branch": 1, "at": "q = (0, 1/11, 1/3)", "equivalent_wavevectors": 6, "frequency_cm-1": 35, "speed_km_per_s": 3.1, "lifetime_ps": 22, "percent_of_heat": 3.3}, {"branch": 2, "at": "q = (1/11, 1/11, 0)", "equivalent_wavevectors": 6, "frequency_cm-1": 40, "speed_km_per_s": 3.2, "lifetime_ps": 16, "percent_of_heat": 2.1}, {"branch": 1, "at": "q = (1/11, 0, 1/3)", "equivalent_wavevectors": 6, "frequency_cm-1": 33, "speed_km_per_s": 3.0, "lifetime_ps": 14, "percent_of_heat": 2.0}], "heat_capacity_weighted_anharmonic_linewidth_percent_of_frequency": 4.3, "cubic_forces_at_classical_thermal_displacements_percent_of_harmonic": 16, "four_phonon_percent_of_heat_carrying_phonons_scattering": 17, "tunnelling_percent_of_conductivity": 17}, "structure": {"cell": {"a": 5.166, "c": 13.817}, "sites": [["Mg", "3a", 0, 0, 0], ["Zn", "3a", 0, 0, 0.2451], ["Zn", "3a", 0, 0, 0.709], ["W", "3a", 0, 0, 0.4974], ["O", "9b", 0.0178, 0.7167, 0.5931], ["O", "9b", 0.0376, 0.3449, 0.0958]], "relaxed_in": "r²SCAN", "starting_structure": "a calculated one from the Alexandria database"}, "ground_state": {"method": "r²SCAN", "program": "dft", "energy_above_hull_meV_per_atom": 65, "magnetic_order": "none"}, "notes_on_the_results": {"notes": ["The conductivity would be 27% higher without four-phonon scattering, and unchanged in the relaxation-time approximation.", "Our own correction for the longest sound waves, which phono3py's mesh samples poorly, gives 14% of the conductivity.", "The grains' walls are taken to scatter every phonon. The conductivity in grains includes 0.47 W/(m K) of tunnelling, which was calculated again with the walls' scattering added to the modes' widths.", "Tunnelling isn't calculated again for the mean values without four-phonon scattering and with one isotope of each element, but is held at 0.47 W/(m K).", "By the fitted force constants, the lowest optical mode at Γ is 64 cm⁻¹, moving the atoms mostly along c, with 85% of its kinetic energy on Zn (83% on Zn1); and the lowest mode of the waves that double the cell, at q = (1/2, 0, 1/2), is 50 cm⁻¹, moving the atoms mostly along c, with 92% of its kinetic energy on Zn (88% on Zn1). A mode can be low because its atoms are heavy, so these shares needn't show which atom is held most loosely.", "At 300 K its phonons are strongly damped. Heat then also shifts their frequencies, which is left out, and can change the value by a third or more.", "A separate calculation of its harmonic spectrum, by frozen waves, found no imaginary mode at its own wavevectors."]}, "run_times": {"this_property": ["Drawing of randomly displaced supercells: 1 s on 4 vCPUs (AMD EPYC).", "r²SCAN single point, 144 runs: from 8 s (30 atoms, 12 k-points) to 28 s (50 atoms, 9 k-points) on 4 vCPUs, summing to 40 min.", "r²SCAN single point, 2 runs (50 atoms, 12 k-points): 9 to 11 s each on 16 vCPUs.", "r²SCAN DFPT permittivity and Born charges with their ground state (10 atoms, 98 k-points, further k-points of its own for the field's response): 9 s on 16 vCPUs (AMD EPYC).", "phono3py and FourPhonon, phonon Boltzmann transport with three-phonon scattering and randomly sampled four-phonon processes, after a fit of force constants to given forces (10 atoms, 1,089 three-phonon q-points): 4.2 min on 16 vCPUs (AMD EPYC).", "Together these used 3.9 vCPU-hours."]}}